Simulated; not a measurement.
{"material": "amorphous Sb₂₅As₂₃Ge₁₂Se₄₀", "family": "selector and phase-change alloys", "design": {"base": "Se", "second": "Ge", "second_percent": 12, "third": "Sb", "third_percent": 25, "fourth": "As", "fourth_percent": 23}, "nominal_atomic_percent": {"As": 23.0, "Ge": 12.0, "Sb": 25.0, "Se": 40.0}, "method": "One cell of this glass, which learned potentials quenched from the melt and DFT then relaxed. One cell's values scatter about the glass's. The melts were cooled under a load, which was chosen to bring six trial glasses near their measured densities. So fast a quench leaves more disorder than a real glass has, and the composition may really crystallise or unmix. VASP then calculated the cells in r²SCAN+rVV10 at one k-point, without spin. A cell counts as relaxed if no force is over 0.15 eV/Å. A learned potential proposes how the ions follow a strain or a field, and directions in which it slides are pinned. That can leave one cell's modulus a fifth too high. The moduli are Voigt's averages, an upper bound. Neighbours are counted within 0.4 Å of the sum of their covalent radii but not across four-membered rings, and their means are over the atoms. The mean bond length averages each kind of bond's median. The formation energy is from the elements' crystals and molecules, whose runs had their own cutoff and k-meshes, with no correction. The electrons' responses are plain r²SCAN's. The spectrum is of independent electrons on a finer mesh, with the empty bands raised by HSE06's shift. Tauc's line is fitted where α is 100,000 to 400,000 per cm. The index is at 1550 nm, from that spectrum alone. The index leaves out the defects' absorption, below the Tauc gap or under 0.25 eV in r²SCAN. A nearly gapless cell's index can be a fifth from the others'.", "check_against_measurements": {"summary": "Against measurements on chalcogenide films and glasses, this method's mean error, and its root-mean-square error in a change, were: density 3% low and 4% (32 cases, and 1 with no value); Young's modulus 14% low and 20% (32 cases); index 7% high and 11% (18 cases); dielectric constant κ 4% high and 24% (8 cases, and 2 with no value); Tauc gap 22% low and 29% (27 cases). Over amorphous materials of all sorts, they were 1% high and 2% for 50 bond lengths, and 1% high and 13% for 53 coordination numbers. Between like materials the Tauc gap did no better than predicting no change. There were too few cases to judge dielectric constant κ. No formation energy or thermal conductivity was compared.", "properties": {"density": {"bar": "met", "least_change_taken_as_resolved": "10%"}, "Young's modulus": {"bar": "missed, with an error in a change of 20%, against a bar of 13% and 44% for predicting no change", "least_change_taken_as_resolved": "22%"}, "refractive index": {"bar": "missed, with an error in a change of 11%, against a bar of 3.5% and 22% for predicting no change", "least_change_taken_as_resolved": "13%"}, "mean bond length": {"bar": "missed, with an error in a change of 2.7% among films, against a bar of 2% and 22% for predicting no change", "least_change_taken_as_resolved": "4%"}, "mean coordination number": {"bar": "missed, with an error in a change of 13% (15% among films), against a bar of 10% and 69% for predicting no change", "least_change_taken_as_resolved": "17%"}}, "failed": {"Tauc gap, between like materials": "an error in a change of 29%, against a bar of 9% and 24% for predicting no change"}}, "atoms_in_the_cell": {"As": 23, "Ge": 12, "Sb": 25, "Se": 40}, "density_g_per_cm3": 4.897, "youngs_modulus_gpa": 21.458, "mean_coordination": 2.76, "mean_bond_length_angstrom": 2.558, "formation_energy_ev_per_atom": -0.073, "static_dielectric_constant": 14.44, "refractive_index": 3.35, "tauc_gap_ev": 1.124, "bulk_modulus_gpa": 15.861, "shear_modulus_gpa": 8.418, "electronic_dielectric_constant": 10.181, "hse06_gap_between_levels_at_gamma_ev": 1.032, "failures": [], "structure_from_the_learned_potential": {"cubic_cell_side_angstrom": 14.336, "positions_angstrom": {"As": [[10.061, 8.879, 0.158], [9.794, 12.047, 11.734], [6.36, 0.44, 11.202], [11.526, 12.324, 9.947], [8.188, 13.868, 2.207], [2.752, 11.03, 3.691], [8.839, 6.57, 6.927], [11.915, 7.449, 13.651], [9.43, 8.407, 10.454], [12.669, 8.719, 11.685], [11.902, 4.952, 9.62], [12.057, 0.844, 12.092], [12.486, 12.58, 0.325], [9.952, 7.776, 2.371], [8.619, 13.872, 10.473], [9.755, 5.483, 1.569], [10.259, 11.875, 7.877], [13.553, 8.313, 0.938], [13.458, 2.498, 7.654], [10.654, 13.653, 13.412], [8.602, 11.752, 1.06], [6.659, 5.503, 6.736], [9.344, 4.64, 3.875]], "Ge": [[6.904, 4.65, 4.476], [7.196, 10.265, 2.387], [11.641, 7.406, 9.945], [2.114, 7.218, 4.869], [2.198, 12.568, 9.725], [2.485, 1.931, 10.069], [11.774, 3.508, 6.127], [5.854, 7.624, 9.301], [10.922, 10.904, 1.297], [5.239, 0.123, 8.949], [12.671, 1.861, 4.555], [9.957, 9.507, 8.295]], "Sb": [[4.019, 3.171, 3.571], [8.166, 6.293, 9.528], [0.909, 6.246, 0.882], [0.057, 4.902, 8.415], [2.082, 8.753, 9.624], [6.632, 3.427, 11.72], [11.017, 0.61, 9.654], [3.775, 9.705, 11.742], [7.726, 12.18, 8.631], [5.669, 13.502, 3.135], [9.137, 1.039, 5.135], [5.132, 7.646, 6.644], [1.046, 9.836, 13.947], [3.923, 8.614, 3.427], [5.17, 6.804, 12.935], [0.727, 7.675, 11.953], [10.747, 3.006, 12.985], [6.703, 12.873, 13.179], [13.462, 12.38, 3.604], [1.882, 10.645, 6.214], [12.745, 7.003, 3.823], [6.245, 3.472, 0.28], [1.066, 0.388, 12.977], [4.485, 12.376, 0.711], [0.958, 1.999, 1.878]], "Se": [[12.21, 5.833, 6.163], [7.627, 7.974, 2.923], [5.448, 9.949, 0.817], [9.474, 2.444, 2.961], [12.759, 1.606, 2.225], [3.247, 12.254, 11.839], [0.673, 10.471, 2.701], [6.401, 11.285, 4.354], [12.168, 8.696, 7.99], [0.564, 10.913, 9.397], [7.684, 0.623, 0.111], [5.223, 5.398, 2.928], [3.968, 12.565, 8.146], [1.569, 13.94, 1.105], [4.233, 6.338, 10.49], [12.542, 4.55, 11.878], [6.058, 9.701, 10.479], [11.525, 14.302, 5.441], [4.174, 2.187, 8.438], [4.061, 4.626, 13.725], [11.437, 10.698, 3.625], [3.185, 5.887, 6.525], [3.48, 1.301, 12.128], [0.459, 2.814, 13.831], [4.433, 1.818, 1.388], [0.757, 5.618, 3.581], [0.438, 1.947, 5.684], [1.358, 3.933, 10.525], [9.112, 3.013, 11.004], [7.534, 5.802, 12.771], [8.466, 8.912, 6.526], [2.979, 7.788, 1.086], [0.451, 8.48, 5.971], [12.09, 5.096, 2.119], [14.166, 12.194, 6.114], [6.959, 14.318, 7.322], [13.668, 11.589, 12.864], [0.888, 0.213, 9.509], [9.545, 2.994, 6.833], [6.124, 2.405, 4.896]]}}, "structure_relaxed_by_dft": {"cubic_cell_side_angstrom": 14.395, "positions_angstrom": {"As": [[10.238, 8.928, 0.107], [10.548, 11.719, 11.553], [6.391, 0.474, 10.989], [11.844, 12.521, 9.608], [8.417, 13.973, 1.934], [2.799, 11.186, 3.887], [8.955, 6.542, 7.04], [12.112, 7.471, 13.779], [9.55, 8.461, 10.537], [12.932, 8.695, 11.771], [11.754, 4.966, 9.632], [11.936, 0.891, 12.034], [12.691, 12.634, 0.327], [10.089, 7.855, 2.342], [8.712, 13.43, 10.911], [9.938, 5.523, 1.567], [10.282, 11.929, 7.776], [13.688, 8.429, 1.042], [13.28, 2.386, 7.669], [10.831, 13.469, 13.293], [8.766, 11.816, 0.801], [6.709, 5.575, 6.8], [9.406, 4.679, 3.885]], "Ge": [[6.964, 4.764, 4.502], [7.378, 10.432, 2.295], [11.756, 7.424, 10.032], [2.209, 7.315, 4.974], [2.159, 12.49, 9.767], [2.277, 1.797, 10.059], [11.695, 3.516, 6.079], [5.976, 7.686, 9.428], [11.064, 10.986, 1.28], [5.01, 0.137, 8.921], [12.576, 1.834, 4.532], [10.02, 9.574, 8.346]], "Sb": [[4.124, 3.303, 3.343], [8.3, 6.334, 9.653], [0.977, 6.344, 1.05], [14.288, 4.728, 8.531], [2.258, 8.623, 9.84], [6.306, 3.103, 11.543], [10.631, 0.541, 9.724], [3.895, 9.779, 11.914], [7.77, 12.254, 8.7], [5.948, 13.734, 3.054], [9.002, 1.081, 5.095], [5.271, 7.767, 6.765], [1.161, 9.874, 14.081], [3.992, 8.781, 3.51], [5.378, 6.875, 13.091], [0.884, 7.57, 12.187], [10.373, 2.906, 12.878], [6.514, 13.053, 13.046], [13.529, 12.433, 3.736], [1.83, 10.69, 6.399], [12.874, 7.039, 3.911], [6.435, 3.555, 0.037], [0.793, 0.668, 13.015], [4.501, 12.623, 0.817], [0.824, 2.029, 1.947]], "Se": [[12.22, 5.832, 6.182], [7.735, 8.099, 2.742], [5.459, 10.193, 0.879], [9.336, 2.489, 2.902], [12.68, 1.522, 2.212], [3.28, 12.29, 11.873], [0.747, 10.571, 2.85], [6.722, 11.527, 4.285], [12.233, 8.744, 8.066], [0.618, 10.714, 9.584], [7.813, 0.633, 14.258], [5.49, 5.471, 2.759], [3.86, 12.525, 8.101], [1.474, 14.107, 0.982], [4.384, 6.345, 10.603], [12.156, 4.621, 11.954], [6.194, 9.732, 10.681], [11.385, 14.376, 5.457], [3.835, 2.16, 8.312], [4.138, 4.741, 13.89], [11.496, 10.759, 3.641], [3.339, 5.973, 6.588], [3.249, 1.261, 12.158], [0.347, 3.049, 14.031], [4.584, 1.799, 1.318], [0.842, 5.677, 3.719], [0.27, 1.968, 5.71], [1.0, 3.675, 10.674], [8.85, 2.961, 10.805], [7.696, 5.872, 13.192], [8.533, 8.873, 6.6], [3.071, 7.875, 1.225], [0.477, 8.45, 6.122], [12.259, 5.11, 2.19], [14.164, 12.212, 6.264], [6.905, 0.012, 7.441], [13.77, 11.487, 12.939], [0.736, 0.009, 9.553], [9.41, 3.074, 6.751], [6.046, 2.583, 4.976]]}}, "run_times": ["melt and quench on a learned NEP in LAMMPS, and an anneal on PET-MAD-S 1.6, 6 runs (100 atoms): 950 to 1,051 s each on 4 vCPUs (AMD EPYC).", "r²SCAN+rVV10 relaxation in VASP, 6 runs (100 atoms): 681 to 2,418 s each on 16 vCPUs (AMD EPYC, Intel Xeon).", "r²SCAN response to a field in VASP, 3 runs (100 atoms): 1,236 to 1,782 s each on 16 vCPUs (AMD EPYC, Intel Xeon).", "r²SCAN+rVV10 force constants in VASP, 3 runs (100 atoms): 390 to 552 s each on 16 vCPUs (AMD EPYC).", "r²SCAN+rVV10 elastic constants in VASP, 6 runs (100 atoms): 653 to 1,448 s each on 16 vCPUs (AMD EPYC, Intel Xeon).", "HSE06 levels in VASP, 4 runs (100 atoms): 149 to 213 s each on 16 vCPUs (AMD EPYC, Intel Xeon).", "r²SCAN optical spectrum in VASP, 4 runs (100 atoms): 366 to 617 s each on 16 vCPUs (AMD EPYC, Intel Xeon).", "r²SCAN response to a field in VASP, with no result: 4,036 s on 16 vCPUs (AMD EPYC)."]}